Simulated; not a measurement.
{"formula": "FeTa2O6", "space_group": "P4_2/mnm", "property": "surface energy and band edges", "of": {"face": "(1 0 0)", "termination": "2 O, with O at 0.09 Å beneath it as cut"}, "method": {"name": "r²SCAN+U (U = 2.5 eV on Fe) on a slab", "program": "dft", "known_error": "Magnets with a gap are untested, and on ten faces of other crystals ionisation energies were on average 0.8 eV too low in r²SCAN and 0.4 eV off in HSE06, and up to 1.7 and 1.1 too low. No slab in those tests had a U."}, "notes": ["Those differ slightly, which adds to the error of any difference between the runs, and can by itself fail a check.", "The slab was started in the crystal's magnetic order, and no other was tried at the face.", "The moments are sizes, for each element's outermost atoms, however deep those lie. Each is within a sphere whose radius is about 0.4 of its atom's shortest bond, so a change in that bond at the face changes the value by that alone.", "The cut breaks 9.1 Ta–O (1.98 Å) and 4.6 Fe–O (2.10 Å) bonds per nm², for the two new faces together.", "The slab is bare and stoichiometric. A learned potential (PET-OMat) chose its cut and starting positions, from which r²SCAN+U relaxed it, with its middle held. A reconstruction may have been missed.", "The values leave out spin–orbit coupling.", "The remaining notes are on the crystal's structure and ground state.", "In our tests on oxides, the gap in r²SCAN with a U missed measured ones by 0.5 eV on average, and was about as often too wide as too narrow.", "r²SCAN+U can choose the wrong magnetic order, or give one to a crystal that really has none."], "caution": "Some of these results are doubtful; see the notes after them.", "values": {"surface_energy_J_per_m2": 1.18, "ionisation_energy_eV": 6.66, "electron_affinity_eV": 4.57, "gap_at_face_eV": 2.09, "tensile_surface_stress_averaged_over_directions_N_per_m": -1.2, "outer_atoms_move_out_from_slab_middle_A": {"O": 0.08}, "moment_within_spheres_of_topmost_atoms_μB": {"Fe": 3.25}, "their_moment_within_spheres_in_the_crystal_μB": {"Fe": 3.49}}, "structure": {"cell": {"a": 4.77, "c": 9.204}, "sites": [["Fe", "2a", 0, 0, 0], ["Ta", "4e", 0, 0, 0.3307], ["O", "4f", 0.3116, 0.3116, 0], ["O", "8j", 0.2932, 0.2932, 0.32]], "relaxed_in": "r²SCAN+U (U = 2.5 eV on Fe)", "starting_structure": "a measured one from the Crystallography Open Database", "slab": {"atoms": 108, "thickness_A": 28.6, "surface_cell": {"a": 4.77, "b": 9.2, "gamma": 90.0}}}, "ground_state": {"method": "r²SCAN+U", "program": "dft", "energy_above_hull_meV_per_atom": 0, "magnetic_order": "antiferromagnetic"}, "notes_on_the_results": {"notes": ["Relaxing moves Fe atoms by up to 1.1 Å, so the values are of a face that has rearranged, and may no longer end as it was cut.", "A calculation of the band edges in HSE06 failed.", "In the slab's middle, the orbitals that have a U started from the crystal's own filling. Near its faces they went on from a thinner slab's, which had started from that too. The free atoms were slightly shaken. Some or all of the outer Fe ions ended in another filling than the crystal's. The outer ions' other fillings weren't searched, and one may lie lower."]}, "run_times": {"this_property": ["The learned potential PET-OMat, first guess at the structure, which DFT may not use (36 atoms): 11 s on 4 vCPUs (AMD EPYC).", "The learned potential PET-OMat, screening and relaxations of candidate slabs, 4 runs: from 71 s (at most 96 atoms, 1 face) to 11 min (at most 200 atoms, 9 faces) on 16 vCPUs (Intel Xeon), summing to 16 min.", "r²SCAN+U relaxation in a fixed cell, 7 runs (spin-polarised): from 1.9 min (36 atoms, 48 k-points, 5 steps) to 34 min (144 atoms, 4 k-points, cell with vacuum, 12 steps) on 16 vCPUs (AMD EPYC), summing to 59 min.", "r²SCAN+U relaxation in a fixed cell (216 atoms, 4 k-points, spin-polarised, cell with vacuum, 8 steps): 13 min on 32 vCPUs (AMD EPYC).", "r²SCAN+U single point, 12 runs (spin-polarised): from 17 s (36 atoms, 45 k-points) to 11 min (216 atoms, 6 k-points, cell with vacuum) on 16 vCPUs (AMD EPYC), summing to 35 min.", "r²SCAN+U single point with band energies, 4 runs (spin-polarised): from 23 s (36 atoms, 45 k-points, bands at 1 k-point) to 22 min (216 atoms, 6 k-points, bands at 14 k-points, cell with vacuum) on 16 vCPUs, summing to 38 min.", "HSE06 single point with band energies (36 atoms, 45 k-points, bands at 6 k-points, spin-polarised): 2.6 min on 32 vCPUs (AMD EPYC).", "PBEsol+U single point, 2 runs (36 atoms, 12 k-points, spin-polarised): 23 s each on 4 vCPUs (AMD EPYC).", "PBEsol+U search for the lowest filling of the orbitals (36 atoms, 12 k-points, spin-polarised, light settings): 2.0 min on 4 vCPUs (AMD EPYC).", "HSE06 single point with band energies (36 atoms, 45 k-points, bands at 6 k-points, spin-polarised): 20 min on 32 vCPUs (AMD EPYC).", "HSE06 single point, with its SCF unconverged, 2 runs (144 atoms, 2 k-points, spin-polarised, cell with vacuum): 63 min to 1.8 h each on 32 vCPUs (Intel Xeon).", "r²SCAN+U relaxation in a fixed cell, with its SCF unconverged (72 atoms, 8 k-points, spin-polarised, cell with vacuum): 14 min on 16 vCPUs (AMD EPYC).", "r²SCAN+U relaxation in a fixed cell (72 atoms, 8 k-points, spin-polarised, cell with vacuum, 24 steps): 2.5 h on 32 vCPUs (AMD EPYC).", "HSE06 single point, unfinished, 2 runs (72 atoms, 6 k-points, spin-polarised, cell with vacuum): 15 h each on 16 vCPUs (AMD EPYC).", "Together these used 715 vCPU-hours.", "These runs were for 3 cuts of its faces together."]}}